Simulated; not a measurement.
{"formula": "Sr3Ru(CN)3", "space_group": "P6_3/m", "property": "electric field gradients and quadrupole couplings", "method": {"name": "r²SCAN", "program": "dft", "known_error": "In our tests on 74 crystals, none a known magnet or with a U, 83 quadrupole couplings lay typically 10% from the measured ones, but small ones can be far off, and in four salts with nearly degenerate d orbitals Fe's Mössbauer splittings were mostly 1.6 to 3 times too large."}, "notes": ["The gradients are for atoms at rest. Vzz is the tensor's principal value of largest size. A coupling is the size of eQVzz/h, for the isotope's tabulated quadrupole moment Q (Stone, IAEA, INDC(NDS)-0833, 2021).", "The gradients are those of the magnetic state, whose order, uneven filling of the orbitals or slight distortion can give a site a gradient or an asymmetry that the structure's symmetry forbids. Where it makes a site's atoms differ, the largest is given. An NQR line leaves out the hyperfine field of that order, which would split it.", "The remaining notes are on the crystal's structure and ground state.", "Without a U, r²SCAN can turn an insulating salt or complex with moments into a metal.", "r²SCAN can give a metal moments that are too large, or that the real one lacks, and can choose the wrong order."], "caution": "Some of these results are doubtful; see the notes after them.", "structure": {"cell": {"a": 8.905, "c": 5.43}, "sites": [["Sr", "6h", 0.3666, 0.0682, 0.25], ["Ru", "2c", "1/3", "2/3", 0.25], ["C", "6h", 0.1415, 0.7038, 0.25], ["N", "6h", 0.0266, 0.7426, 0.25]], "relaxed_in": "r²SCAN", "starting_structure": "a guess, made by putting other elements into another crystal's structure, and relaxing or resizing it with learned potentials"}, "values": {"sites": {"Sr": {"Vzz_1e21_V_per_m2": 6.08, "asymmetry": 0.58, "isotope": "87Sr", "quadrupole_coupling_size_MHz": 44.9, "highest_NQR_line_MHz": 7.27}, "Ru": {"Vzz_1e21_V_per_m2": 24.1, "asymmetry": 0.0, "isotope": "101Ru", "quadrupole_coupling_size_MHz": 269, "highest_NQR_line_MHz": 80.6}, "C": {"Vzz_1e21_V_per_m2": -5.24, "asymmetry": 0.03}, "N": {"Vzz_1e21_V_per_m2": -3.68, "asymmetry": 0.03, "Vzz_axis": "at right angles to c (towards a neighbouring C)", "isotope": "14N", "quadrupole_coupling_size_MHz": 1.82, "highest_NQR_line_MHz": 1.38}}}, "ground_state": {"method": "r²SCAN", "program": "dft", "energy_above_hull_meV_per_atom": 0, "magnetic_order": "ferromagnetic", "kind_of_order_is_decided_in_this_method": false}, "notes_on_the_results": {"notes": ["Among the atoms of N, Vzz lies along 3 different directions.", "By Löwdin's projections, N's p orbital along the axis of Vzz holds 1.39 electrons, and the two across it 1.30 each on average. These counts move charge from anions to cations, so they compare only between sites with like neighbours, and to about 0.03 electron. In our tests an imbalance of under 0.2 electron followed the gradient poorly.", "At Sr, Ru and C, a coarser mesh of k-points may change the gradient by up to a quarter, or by 0.04 × 10²¹ V/m² where it is small.", "The remaining notes are on the crystal's structure and ground state.", "The magnetic order is undecided, since a rougher run with opposed spins, which are slight within the atomic spheres, ended near or below parallel spins and wasn't followed up."]}, "run_times": {"this_property": ["r²SCAN single point with electric field gradients, 2 runs (20 atoms, spin-polarised): 39 s (324 k-points) and 51 s (588 k-points) on 16 vCPUs (AMD EPYC).", "r²SCAN single point (20 atoms, 324 k-points, spin-polarised): 50 s on 16 vCPUs (AMD EPYC).", "Together these used 37 vCPU-minutes."]}}